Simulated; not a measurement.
{"material": "LaCuSi", "space_group": "P6_3/mmc (194)", "method": "Plane-wave PAW DFT in our DFT code, on a perfect, fully ordered crystal, which may really be disordered, or stable only at another pressure or temperature. The main method, r²SCAN, relaxed it at 0 K within its space group, and searched its primitive cell for a lower electronic or magnetic state. Its Fermi surface is in r²SCAN, PBEsol, LAK (the meta-GGA of Lebeda, Aschebrock and Kümmel), HSE06 and r²SCAN with spin–orbit coupling, all from that structure and any moments, with no further search. Spin–orbit coupling is left out unless it's named. The interpolated bands were cut into sheets at a row of energies, for a thermal mean at 295 K, and Chambers's formula was summed over the electrons' semiclassical orbits on them, without magnetic breakdown. Except in any section on phonons, the scattering isn't calculated. Every state is assumed to have either the same mean free path λ or the same relaxation time, whose size then cancels from the weak-field Hall coefficient. In r²SCAN, PBEsol and r²SCAN with spin–orbit coupling the sheets are the program's coarser ones, since the run with the usual ones failed. The Hall tensors for assumed scattering in r²SCAN, PBEsol and r²SCAN with spin–orbit coupling, at 295 K, and any bands' parts of them, come instead from further runs, in which our own code summed the weak-field limit of Chambers's formula over the sheets' triangles, with no orbits. Those sheets were cut at the usual accuracy, though in r²SCAN, PBEsol and r²SCAN with spin–orbit coupling without the program's optional refinement.", "definitions": "The Hall tensor R is that of E = (R B) × J, and is negative for electrons. Its mean is a third of its trace. The Hall density is 1/|eR|, from that mean, and counts the carriers only for a single round pocket. ρλ is the resistivity times an equal path, and its mean is that of the mean conductivity. The Hall mobility is the size of the mean R over the mean resistivity, so in an anisotropic metal it mixes directions. It's left out where the anisotropy is extreme, or puts it above the mobility for every choice of axes. The ballistic conductance is per area of the named plane. x lies along a, y in the plane of a and b, and z at right angles to both.", "tests": "Our tests, as shares of a Hall tensor's largest component (or of 0.5e-10 m³/C, if that is more), for assumed scattering: in the main method, finer meshes and sheets moved about 4,000 metals' tensors at 0 K by a median 0.3%, about one in 100 by over 10%, and the worst by 56%. Our own sum over the triangles stands in for the orbits where the usual sheets failed, where ρλ differs over tenfold between directions, or where the tensors at 0 and 295 K lie very far apart. In PBEsol, VASP with BoltzTraP2 repeated 131 cells of up to 8 atoms within a median 2.5% for equal paths and 5% for equal times, though a tenth were over about 20% off, and the worst 73%. The finer settings moved the mean transverse magnetoresistance at 100 T nm by a median 0.3% of itself and up to 20%, where it's over 0.001%. HSE06's k-mesh is twice as coarse as the others', and neither it nor the phonons' meshes were tested.", "lab_check": "Our Hall coefficients missed their lab check, which was fixed beforehand for equal paths. In 15 nonmagnetic compounds at room temperature, two of them silicides and none an aluminide, the main method's differed from the measured ones by a median 59%, with one sign wrong, and 5 of 14 elements' signs were wrong too. For equal times the compounds' differed by 57%, with no sign wrong. With the phonons' own scattering they differed by 39%, with no sign wrong, in the 14 that gave a value. Most of the measurements are of films or were read off figures, and three doubtful ones were left out. Other studies of three of our worst misses, which we looked for only afterwards, differ from those used by up to tenfold and lie nearer to ours, so these figures may overstate our errors up to twofold.", "series": ["Crystals in P6_3/mmc with 2 Cu, 2 Si and 2 X in the primitive cell: Hall coefficients", "Crystals in P6_3/mmc with 2 Cu, 2 La and 2 X in the primitive cell: Hall coefficients"], "doubts": ["Some of these results are doubtful; see the notes after them."], "with_the_phonons'_scattering": "Its phonons weren't calculated, so its stability is unchecked too.", "Hall_coefficient_at_295_K_for_assumed_scattering_1e-10_m3_C": {"r²SCAN": {"equal_mean_free_paths": {"field along a": -14.6, "field along c": -2.79, "mean": -10.7}, "equal_relaxation_times": {"field along a": 7.11, "field along c": 23.8, "mean": 12.7}}, "PBEsol": {"equal_mean_free_paths": {"field along a": -10.4, "field along c": -3.6, "mean": -8.13}, "equal_relaxation_times": {"field along a": 5.21, "field along c": 15.5, "mean": 8.64}}, "LAK": {"equal_mean_free_paths": {"field along a": -15.7, "field along c": -5.03, "mean": -12.2}, "equal_relaxation_times": {"field along a": 8.57, "field along c": 23.2, "mean": 13.4}}, "HSE06": {"equal_mean_free_paths": {"field along a": -16.9, "field along c": -9.04, "mean": -14.3}, "equal_relaxation_times": {"field along a": 12.6, "field along c": 21.1, "mean": 15.4}}, "r²SCAN with spin–orbit coupling": {"equal_mean_free_paths": {"field along a": -15.8, "field along c": -2.75, "mean": -11.5}, "equal_relaxation_times": {"field along a": 6.65, "field along c": 23.3, "mean": 12.2}}}, "its_mean_for_equal_paths": {"sign": "All 5 methods with a value have it negative, though they share that assumption.", "range_across_methods_1e-10_m3_C": 6.17, "as_percent_of_their_mean_size": 54.0, "equal_times_give_the_opposite_sign_in": ["r²SCAN", "PBEsol", "LAK", "HSE06", "r²SCAN with spin–orbit coupling"]}, "by_band_in_r²SCAN_for_equal_paths": {"about": "The bands near the Fermi level, upwards in energy, but for those with next to no part. Two that a screw axis sticks together on a face of the zone count as one.", "bands": [{"percent_of_the_conductivity": 1.9, "part_of_the_mean_Hall_coefficient_1e-10_m3_C": 2.74}, {"percent_of_the_conductivity": 41.1, "part_of_the_mean_Hall_coefficient_1e-10_m3_C": 7.52}, {"percent_of_the_conductivity": 57.0, "part_of_the_mean_Hall_coefficient_1e-10_m3_C": -20.9}]}, "magnetoresistance": {"about": "The rise of the resistivity in a field, in % and to no finer than 0.001, for equal paths. It depends only on the field times the path. A mean is over fields and currents along x, y and z. These values have no lab check. In LAK the program warned that the magnetoresistance hadn't converged for some directions of the field.", "transverse_mean": {"r²SCAN": {"100 T nm": 2.0, "1000 T nm": 59.0}, "PBEsol": {"100 T nm": 2.3, "1000 T nm": 61.0}, "LAK": {"100 T nm": 2.0, "1000 T nm": 65.0}, "HSE06": {"100 T nm": 1.8, "1000 T nm": 73.0}, "r²SCAN with spin–orbit coupling": {"100 T nm": 2.6, "1000 T nm": 60.0}}, "longitudinal_mean": {"r²SCAN": {"100 T nm": 0.27, "1000 T nm": 4.5}, "PBEsol": {"100 T nm": 0.35, "1000 T nm": 6.1}, "LAK": {"100 T nm": 0.28, "1000 T nm": 4.8}, "HSE06": {"100 T nm": 0.38, "1000 T nm": 6.5}, "r²SCAN with spin–orbit coupling": {"100 T nm": 0.27, "1000 T nm": 4.4}}, "in_r²SCAN_at_100_T_nm": {"field along x": {"current along x": 0.24, "current along y": 0.83, "current along z": 3.2}, "field along y": {"current along x": 0.83, "current along y": 0.26, "current along z": 3.2}, "field along z": {"current along x": 2.1, "current along y": 2.1, "current along z": 0.32}}}, "Fermi_surface": {"r²SCAN": {"rho_lambda_1e-16_ohm_m2": {"along a": 31.5, "along c": 73.7, "mean": 38.9}, "mean_speed_1e5_m_s": 4.45, "ballistic_conductance_1e15_S_m2": {"(0001)": 0.116, "(10-10)": 0.216, "(11-20)": 0.217, "(10-11)": 0.208}}, "PBEsol": {"rho_lambda_1e-16_ohm_m2": {"along a": 25.1, "along c": 64.0, "mean": 31.5}, "mean_speed_1e5_m_s": 4.05, "ballistic_conductance_1e15_S_m2": {"(0001)": 0.134, "(10-10)": 0.271, "(11-20)": 0.268, "(10-11)": 0.26}}, "LAK": {"rho_lambda_1e-16_ohm_m2": {"along a": 33.1, "along c": 79.7, "mean": 41.1}, "mean_speed_1e5_m_s": 4.5, "ballistic_conductance_1e15_S_m2": {"(0001)": 0.11, "(10-10)": 0.206, "(11-20)": 0.206, "(10-11)": 0.197}}, "HSE06": {"rho_lambda_1e-16_ohm_m2": {"along a": 33.7, "along c": 87.0, "mean": 42.3}, "mean_speed_1e5_m_s": 5.25, "ballistic_conductance_1e15_S_m2": {"(0001)": 0.104, "(10-10)": 0.202, "(11-20)": 0.202, "(10-11)": 0.193}}, "r²SCAN with spin–orbit coupling": {"rho_lambda_1e-16_ohm_m2": {"along a": 31.3, "along c": 76.5, "mean": 39.0}, "mean_speed_1e5_m_s": 4.42, "ballistic_conductance_1e15_S_m2": {"(0001)": 0.113, "(10-10)": 0.217, "(11-20)": 0.218, "(10-11)": 0.208}}}, "at_0_K": {"Hall_coefficient_1e-10_m3_C": {"r²SCAN": {"equal_mean_free_paths": {"field along a": -15.0, "field along c": -3.32, "mean": -11.1}, "equal_relaxation_times": {"field along a": 6.61, "field along c": 24.0, "mean": 12.4}}, "LAK": {"equal_mean_free_paths": {"field along a": -15.8, "field along c": -5.55, "mean": -12.4}, "equal_relaxation_times": {"field along a": 7.8, "field along c": 23.1, "mean": 12.9}}, "HSE06": {"equal_mean_free_paths": {"field along a": -17.7, "field along c": -9.46, "mean": -14.9}, "equal_relaxation_times": {"field along a": 11.6, "field along c": 20.6, "mean": 14.6}}}, "largest_change_of_a_component_with_finer_meshes_and_sheets_in_r²SCAN": {"equal_mean_free_paths": {"1e-10_m3_C": 0.13, "percent_of_the_largest_component": 0.8}, "equal_relaxation_times": {"1e-10_m3_C": 0.094, "percent_of_the_largest_component": 0.4}}}, "copper_calculated_likewise": {"Hall_coefficient_at_295_K_1e-10_m3_C": {"with_the_phonons'_scattering": {"r²SCAN": -0.399, "PBEsol": -0.389, "RPBE": -0.477}, "equal_mean_free_paths": {"r²SCAN": -0.357, "PBEsol": -0.358, "LAK": -0.35, "HSE06": -0.375}, "equal_relaxation_times": {"r²SCAN": -0.452, "PBEsol": -0.453, "LAK": -0.444, "HSE06": -0.472}}, "transverse_magnetoresistance_at_100_T_nm_percent": {"r²SCAN": 0.027, "PBEsol": 0.027, "LAK": 0.027, "HSE06": 0.028}}, "structure_in_r²SCAN": {"conventional_cell": {"lengths_A": [4.2155, 4.2155, 8.3884], "angles_deg": [90.0, 90.0, 120.0]}, "primitive_vectors_A": [[4.2155, 0.0, 0.0], [-2.1077, 3.6507, 0.0], [0.0, 0.0, 8.3884]], "fractional_sites": [["La", 0.0, 0.0, 0.0], ["La", 0.0, 0.0, 0.5], ["Cu", 0.3333, 0.6667, 0.25], ["Cu", 0.6667, 0.3333, 0.75], ["Si", 0.3333, 0.6667, 0.75], ["Si", 0.6667, 0.3333, 0.25]]}, "notes_on_the_results": {"doubts": ["The mean Hall coefficient's sign depends on the scattering: r²SCAN's for equal paths is the opposite of that for equal times, and so may be wrong.", "In r²SCAN its ρλ differs 2.3-fold between directions, so a polycrystal's Hall coefficient can lie far from this mean."]}, "run_times": ["r²SCAN relaxation of the crystal, with a search for lower electronic states, in our DFT code (6 atoms): 35 s on 32 vCPUs (AMD EPYC).", "r²SCAN Fermi sheets at 295 K, with their orbits in a magnetic field, in our DFT code, in which at least one calculation stopped for want of memory: 55 s on 16 vCPUs (Intel Xeon).", "r²SCAN Fermi sheets at 295 K, with their orbits in a magnetic field, in our DFT code (6 atoms): 39 s on 16 vCPUs (AMD EPYC).", "r²SCAN Fermi sheets at 0 K, with their orbits in a magnetic field, in our DFT code, 2 runs (6 atoms): 13 to 32 s each on 16 vCPUs (AMD EPYC, Intel Xeon).", "PBEsol Fermi sheets at 295 K, with their orbits in a magnetic field, in our DFT code, in which at least one calculation stopped for want of memory: 46 s on 16 vCPUs (Intel Xeon).", "PBEsol Fermi sheets at 295 K, with their orbits in a magnetic field, in our DFT code (6 atoms): 20 s on 16 vCPUs (AMD EPYC).", "LAK Fermi sheets at 295 K, with their orbits in a magnetic field, in our DFT code (6 atoms): 242 s on 16 vCPUs (AMD EPYC).", "LAK Fermi sheets at 0 K, with their orbits in a magnetic field, in our DFT code (6 atoms): 17 s on 16 vCPUs (AMD EPYC).", "HSE06 Fermi sheets at 295 K, with their orbits in a magnetic field, in our DFT code (6 atoms): 214 s on 16 vCPUs (AMD EPYC).", "HSE06 Fermi sheets at 0 K, with their orbits in a magnetic field, in our DFT code (6 atoms): 46 s on 16 vCPUs (Intel Xeon).", "r²SCAN with spin–orbit coupling Fermi sheets at 295 K, with their orbits in a magnetic field, in our DFT code, in which at least one calculation stopped for want of memory: 284 s on 16 vCPUs (Intel Xeon).", "r²SCAN with spin–orbit coupling Fermi sheets at 295 K, with their orbits in a magnetic field, in our DFT code (6 atoms): 36 s on 16 vCPUs (AMD EPYC).", "r²SCAN Fermi sheets at 295 K, for the sum over their triangles, in our DFT code (6 atoms): 29 s on 16 vCPUs (AMD EPYC).", "PBEsol Fermi sheets at 295 K, for the sum over their triangles, in our DFT code (6 atoms): 20 s on 16 vCPUs (AMD EPYC).", "r²SCAN with spin–orbit coupling Fermi sheets at 295 K, for the sum over their triangles, in our DFT code (6 atoms): 71 s on 16 vCPUs (AMD EPYC)."]}